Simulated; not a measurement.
{"formula": "VOBr2", "space_group": "Immm", "property": "effective masses", "method": {"name": "r²SCAN+U+rVV10 without spin–orbit coupling or phonons, as the bare bands' conductivity masses, averaged over each edge's carriers at 300 K", "program": "The DFT code and BoltzTraP2 26.3.1", "known_error": "We have no test on magnets, whose masses depend strongly on the functional and the U."}, "notes": ["The layers lie in the ab plane.", "A carrier's mass is the harmonic mean over directions.", "The distance to the next band is the least at one k-point, among the states within 0.1 eV of the edge.", "A density-of-states mass is that of one band with both spins which would hold as many carriers.", "The moments are held in their order, which a real crystal may have lost at 300 K. Another order, even of nearly the same energy, can halve or double a heavy mass.", "Values are capped at 50 mₑ. A heavier mass is only rough, and the interpolation's noise can make it far too light.", "These masses can depend strongly on the U, and with the same U two codes differed by a quarter in one of our tests. Real carriers in such a crystal may hop as small polarons, which are left out.", "Coordinates of k are in the reciprocal axes of the conventional cell.", "The remaining notes are on the crystal's structure and ground state.", "A real form can lie above another if it is made at high pressure or temperature. DFT can also misrank two forms, as r²SCAN puts rutile above anatase, and hcp Co above bcc.", "In our tests on five chlorides and bromides, the gap in r²SCAN with a U was up to 1.5 eV too narrow.", "r²SCAN+U+rVV10 can choose the wrong magnetic order, or give one to a crystal that really has none.", "A U can give moments to a compound with one d electron that really has none, as it does the metal SrVO₃, and VO₂, whose ions really pair."], "caution": "Some of these results are doubtful; see the notes after them.", "values": {"electron_mass_mₑ": 0.46, "electron_masses_by_direction_mₑ": {"along a": 0.24, "along b": 0.43, "along c": "over 50"}, "electron_mass_within_layers_mₑ": 0.31, "electron_density_of_states_mass_mₑ": 1.0, "effective_density_of_conduction_states_at_300_K_per_cm3": 2.5e+19, "conduction_bottom_at": "zone-boundary point k = (0, 0.5, 0.5)", "distance_to_the_next_conduction_band_of_its_spin_eV": 0.79, "distance_to_the_conduction_bottom_of_the_other_spin_eV": 1.17, "hole_mass_mₑ": 0.7, "hole_masses_by_direction_mₑ": {"along a": 0.47, "along b": 0.56, "along c": 2.9}, "hole_mass_within_layers_mₑ": 0.51, "hole_density_of_states_mass_mₑ": 0.76, "effective_density_of_valence_states_at_300_K_per_cm3": 1.7e+19, "valence_top_at": "Γ", "distance_to_the_next_valence_band_of_its_spin_eV": 0.34, "distance_to_the_valence_top_of_the_other_spin_eV": 0.09}, "structure": {"cell": {"a": 3.587, "b": 3.651, "c": 12.743}, "sites": [["V", "2a", 0, 0, 0], ["O", "2b", 0, 0.5, 0.5], ["Br", "4j", 0.5, 0, 0.3606]], "relaxed_in": "r²SCAN+U+rVV10 (U = 1 eV on V)", "starting_structure": "a calculated one from the Materials Project"}, "ground_state": {"method": "r²SCAN+U+rVV10", "program": "dft", "energy_above_hull_meV_per_atom": 26, "magnetic_order": "ferromagnetic", "kind_of_order_is_decided_in_this_method": false}, "notes_on_the_results": {"notes": ["Electrons, whose edge lies at the zone-boundary point k = (0, 0.5, 0.5): 0.24 mₑ along a, 0.43 along b and 450 along c, with a harmonic mean of 0.46. Within the layers the mass runs from 0.24 mₑ along a to 0.43 along b, with a harmonic mean of 0.31. Their density-of-states mass, that of one band with both spins which would hold as many carriers as all their valleys do, is 1.00 mₑ. At the edge's own wavevector, the next band of its spin lies 0.93 eV higher. Among the states within 0.1 eV of the edge, that vertical distance falls to about 0.79 eV. The other spin's edge lies about 1.17 eV higher.", "The gap of these bands, 0.36 eV, is well under HSE06's, 1.08, but HSE06 can overstate the gaps of such compounds, so either may be the nearer.", "The real crystal may be a metal, without these band edges.", "The remaining notes are on the crystal's structure and ground state.", "The crystal lies 26 meV per atom above another structure of this formula, one built by analogy with a form of NbOBr₂, in space group Imm2.", "The magnetic order is undecided, since the lowest states are too close to rank with confidence."]}, "run_times": {"this_property": ["r²SCAN+U+rVV10 single point with band energies (4 atoms, 480 k-points, bands at 130 k-points, spin-polarised): 15 s on 4 vCPUs (AMD EPYC).", "r²SCAN+U+rVV10 single point with band energies, 4 runs (4 atoms, 480 k-points, spin-polarised): from 8 s (bands at 256 k-points) to 12 s (bands at 320 k-points) on 16 vCPUs (AMD EPYC), summing to 40 s.", "BoltzTraP2, band interpolation and Boltzmann transport (4 atoms, 5 bands, 626 irreducible k-points): 12 s on 4 vCPUs (AMD EPYC).", "Together these used 12 vCPU-minutes."]}}